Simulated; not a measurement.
{"formula": "BaZr4Se8", "space_group": "R-3m", "property": "plasma frequency and Fermi velocity", "method": {"name": "r²SCAN+rVV10", "program": "The DFT code and BoltzTraP2 26.3.1", "known_error": "In our tests on 28 metals, its plasma frequencies missed the measured ones by 13% in the median and were mostly too high, most of all in the magnets Fe and FeSn, at 1.7 and 2.6 times the measured."}, "notes": ["BoltzTraP2 interpolated the bands from 165 irreducible k-points. The sums over the Fermi surface are at 300 K, without spin–orbit coupling. The plasma frequency is Drude's, unscreened. All electrons are taken to have one mean free path λ, which isn't calculated. Correlations that make electrons heavier are left out."], "structure": {"cell": {"a": 7.554, "c": 23.399}, "sites": [["Ba", "3a", 0, 0, 0], ["Zr", "3b", 0, 0, 0.5], ["Zr", "9d", 0.5, 0, 0.5], ["Se", "6c", 0, 0, 0.2346], ["Se", "18h", 0.1641, 0.8359, 0.5688]], "relaxed_in": "r²SCAN+rVV10", "starting_structure": "a calculated one from the Alexandria database"}, "values": {"plasma_frequency_eV": 2.68, "rms_fermi_velocity_1e5_m_per_s": 4.74, "resistivity_times_mean_free_path_1e-16_ohm_m2": 33.3, "lowest_plasma_frequency_eV": 0.71, "highest_plasma_frequency_eV": 3.25, "resistivity_times_mean_free_path_along_best_axis_1e-16_ohm_m2": 22.8, "resistivity_times_mean_free_path_along_worst_axis_1e-16_ohm_m2": 411}, "ground_state": {"method": "r²SCAN+rVV10", "program": "dft", "energy_above_hull_meV_per_atom": 20, "magnetic_order": "none"}, "notes_on_the_results": {"notes": ["The plasma frequency is 3.25 eV in the ab plane and 0.71 along c, with a root mean square of 2.68. On their own k-mesh, these sums have 0.36 states per eV and atom at the Fermi level.", "The resistivity times λ is 22.8 × 10⁻¹⁶ Ω m² in the ab plane and 411 along c, with a harmonic mean of 33.3."]}, "run_times": {"this_property": ["r²SCAN+rVV10 single point with band energies, 5 runs (13 atoms, 128 k-points): from 10 s (bands at 28 k-points) to 31 s (bands at 320 k-points) on 16 vCPUs (AMD EPYC), summing to 1.8 min.", "BoltzTraP2, band interpolation and Boltzmann transport, 3 runs (13 atoms, 5 bands): from 2 s (28 irreducible k-points) to 3 s (165 irreducible k-points) on 4 vCPUs (AMD EPYC), summing to 7 s.", "Together these used 29 vCPU-minutes."]}}